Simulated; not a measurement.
{"formula": "MnGa2O4", "space_group": "I-4", "property": "Bader charges", "method": {"name": "r²SCAN+U (U = 1.7 eV on Mn), with Bader's analysis of the density", "program": "our DFT code", "known_error": "In our tests on over 100 crystals, our DFT code's and VASP's mean charges of an element differed by 0.01 e in the median, and by about 0.3 e at most, in perchlorates, where our DFT code's match a calculation with all the electrons."}, "notes": ["A Bader charge is not an oxidation state: in a salt it's usually smaller, and in an alloy it also counts how the atoms share the space.", "Our own script averages the atoms' charges, and gives any maximum of the density on a bond between two like atoms of a non-metal or metalloid to those atoms.", "The remaining notes are on the crystal's structure and ground state.", "In our tests on oxides of divalent Mn or Ni, the gap in r²SCAN with a U was mostly too narrow, by up to 1.8 eV.", "r²SCAN+U can choose the wrong magnetic order, or give one to a crystal that really has none."], "structure": {"cell": {"a": 4.754, "c": 8.41}, "sites": [["Mn", "2a", 0, 0, 0], ["Ga", "2b", 0, 0, 0.5], ["Ga", "2c", 0, 0.5, 0.25], ["O", "8g", 0.1971, 0.2638, 0.3826]], "relaxed_in": "r²SCAN+U (U = 1.7 eV on Mn)", "starting_structure": "a calculated one from the Open Quantum Materials Database"}, "values": {"mean_charges_e": {"Mn": 1.5, "Ga": 1.92, "O": -1.34}, "mean_basin_volumes_Å3": {"Mn": 12.6, "Ga": 8.8, "O": 16.2}}, "ground_state": {"method": "r²SCAN+U", "program": "our DFT code", "energy_above_hull_meV_per_atom": 113, "magnetic_order": "antiferromagnetic"}, "notes_on_the_results": {"notes": ["The remaining notes are on the crystal's structure and ground state.", "The crystal lies 113 meV per atom above another structure of this formula, one built by analogy with a form of CoGa₂O₄, in space group Fd-3m."]}, "run_times": {"this_property": ["Our DFT code, r²SCAN+U single point with Bader charges (14 atoms, 256 k-points, spin-polarised): 56 s on 16 vCPUs (Intel Xeon)."]}}